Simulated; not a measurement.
{"formula": "RbMnPaS3", "space_group": "Cmcm", "property": "orbital make-up of the electronic states", "method": {"name": "r²SCAN+rVV10, with Löwdin's projections of the states", "program": "our DFT code", "known_error": "In our tests on 61 crystals, our DFT code and VASP agreed within 0.05 eV on a centre and 1 point on a share nine times in ten, but another choice of orbitals often changes a share by 10 to 60% of itself, and typically moves a centre by 0.1 eV, or by 0.3 for an early metal's d and 0.7 for a metal's p."}, "notes": ["Our DFT code projects the states on free atoms' orbitals, made orthogonal by Löwdin's method, and our own script averages over energy, so counts and shares are approximate.", "A shell's centre is the mean energy of the middle 80% of its filled states, over all its element's atoms, and its marks are the means around their 10% and 90% points. Its count includes its share of the bonds, so a formally empty shell has one too.", "Energies are from the Fermi level, and states are counted down to −12 eV, or −17 for Rb 4p, Pa 6d and S 3p. A shell may have gaps between its marks, so its centre is a mean and needn't be a level. Weight in a distant band can pull a mark far out, and the centre too.", "In reality the 5f states of Pa are much changed by spin–orbit coupling and by correlation, which are left out, so their figures are only a rough guide.", "Densities of states are of both spins, and are converged to about 5%, except beside narrow peaks and in dips. Those at the Fermi level are averaged over about 0.1 eV, so beside a steep edge they take in its tail.", "The empty d shell of Rb isn't projected on, though those of Ca, Sr and Ba are. So the other atoms' figures take in part of that weight, and can read up to about a fifth higher than they would beside one of those three.", "The rest of the states lies in shells that aren't named, such as most elements' outer s, or in no orbital, as between the atoms. Most metals' empty p shells aren't projected on, so their neighbours' counts and shares take in part of that weight.", "The d shell of Pa is wide enough to take in part of the neighbours' states, so its weight in the filled states and at the Fermi level can be too high.", "These states are calculated without spin–orbit coupling, which would split Rb 4p.", "The remaining notes are on the crystal's structure and ground state.", "Few compounds of Pa have been made, so a missing competing phase is likelier than usual.", "A partly filled 5f shell has several states in r²SCAN, and a calculation can end in one that is up to 0.1 eV per atom above the lowest, with another gap and another ranking of the magnetic orders.", "r²SCAN puts the filled 5f levels of protactinium too high and the empty ones too low, which can close a gap, and then makes its magnetic order unreliable.", "r²SCAN+rVV10 can give a metal moments that are too large, or that the real one lacks, and can choose the wrong order."], "caution": "The crystal's structure or ground state is in some doubt; see the notes after the results.", "structure": {"cell": {"a": 4.055, "b": 14.394, "c": 10.418}, "sites": [["Rb", "4c", 0, 0.2628, 0.25], ["Mn", "4c", 0, 0.5355, 0.25], ["Pa", "4a", 0, 0, 0], ["S", "4c", 0, 0.9458, 0.25], ["S", "8f", 0, 0.3766, 0.5582]], "relaxed_in": "r²SCAN+rVV10", "starting_structure": "a calculated one from the Alexandria database"}, "values": {"filled_shells": {"Rb 4p": {"electrons_per_atom": 6.0, "centre_eV": -12.23, "lower_mark_eV": -12.5, "upper_mark_eV": -12.1}, "Mn 3d": {"electrons_per_atom": 5.5, "centre_eV": -3.01, "lower_mark_eV": -5.0, "upper_mark_eV": -1.1}, "Pa 6d": {"electrons_per_atom": 2.7, "centre_eV": null, "lower_mark_eV": null, "upper_mark_eV": -1.0}, "Pa 5f": {"electrons_per_atom": 1.8, "centre_eV": -1.35, "lower_mark_eV": -4.3, "upper_mark_eV": -0.1}, "S 3p": {"electrons_per_atom": 4.7, "centre_eV": -4.24, "lower_mark_eV": -5.6, "upper_mark_eV": -2.6}}, "states_at_the_fermi_level_per_eV_per_atom": 0.11, "mean_states_per_eV_per_atom_in_ranges_from_the_fermi_level": {"−1.5 to 0 eV": 0.25, "−0.3 to 0 eV": 0.61, "0 to 0.3 eV": 0.22, "0 to 1.5 eV": 1.09}, "shares_at_the_fermi_level_percent": {"Pa 5f": 74, "Mn 3d": 13, "Pa 6d": 7, "S 3p": 1, "the rest": 4}, "states_at_the_fermi_level_per_eV_per_atom_of_its_element": {"Mn 3d": 0.092, "Pa 6d": 0.047, "Pa 5f": 0.51, "S 3p": 0.003}}, "ground_state": {"method": "r²SCAN+rVV10", "program": "our DFT code", "energy_above_hull_meV_per_atom": 15, "magnetic_order": "ferrimagnetic", "kind_of_order_is_decided_in_this_method": false}, "notes_on_the_results": {"notes": ["Part of Pa 6d lies far down, among the s bands, which pull its lower mark down to −13.9 eV, and can pull its centre too, which comes out at −5.38 eV, so neither is given as a value.", "Within 1.5 eV of the Fermi level the density of states, per eV and atom and averaged over about 0.1 eV, is highest (2.11) at the upper end of that range. Unaveraged, it is under 0.002, as in a gap or a very light band, from about −1.32 to −0.82 eV.", "The remaining notes are on the crystal's structure and ground state.", "The ground state's moments on protactinium are the spins alone, without the orbital moments that spin–orbit coupling brings. The real moments on protactinium, and their order, may be quite different, or they may vanish.", "The magnetic order is undecided, since the lowest states are too close to rank with confidence.", "The ground state's bands, in r²SCAN+rVV10, touch or overlap only slightly, and that functional can close a real gap.", "Spin–orbit coupling takes the ground state's density of states at the Fermi level from 0.11 to 0.19 per eV per atom."]}, "run_times": {"this_property": ["Our DFT code, r²SCAN+rVV10 single point with density of states (12 atoms, 324 k-points, 2,023-point k-mesh for the density of states, spin-polarised): 1.8 min on 16 vCPUs (AMD EPYC)."]}}